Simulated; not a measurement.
{"formula": "BaCoP2O7", "space_group": "P-1", "property": "magnetic ordering temperature, exchange couplings and magnons", "method": {"name": "r²SCAN+U (U = 2.3 eV on Co) fit to collinear orders' energies, with a classical Monte Carlo", "program": "The DFT code and UppASD 6.0.2", "known_error": "On oxides and fluorides with a U it was mostly too low, and came within a quarter of the measured ordering temperature for 7 of 9 in our first test but only 1 of 11 in a second, where it gave 0.1 to 2 times the measured one, and it was far too high for a ferromagnetic iodide."}, "notes": ["These values belong to the calculated collinear order, which may well not be the real one, and another order would have others.", "The couplings are from the energies of collinear orders, with the relaxed crystal held. 18 runs were made, in cells of up to 44 atoms. The k-meshes have 16 to 36 points.", "The model leaves out anisotropy, which can hold a collinear order against a small gain.", "The Curie–Weiss temperature is much rougher than an ordering temperature, and can have the wrong sign where couplings compete.", "A coupling's neighbours are the number of such pairs that an atom of its first site has, on average.", "With the same couplings, quantum spins S would have mean-field and Curie–Weiss temperatures (S + 1)/S times as large as these classical ones.", "With a U the couplings and magnons may still be too strong. Classical spins order too low, which can hide that in the temperature.", "The remaining notes are on the crystal's structure and ground state.", "In our tests on oxides, the gap in r²SCAN with a U missed measured ones by 0.5 eV on average, and was about as often too wide as too narrow.", "r²SCAN+U can choose the wrong magnetic order, or give one to a crystal that really has none."], "caution": "Some of these results are doubtful; see the notes after them.", "structure": {"cell": {"a": 5.338, "b": 7.331, "c": 7.596, "alpha": 102.74, "beta": 91.92, "gamma": 94.05}, "sites": [["Ba", "2i", 0.2033, 0.2762, 0.4316], ["Co", "2i", 0.1973, 0.1158, 0.8959], ["P", "2i", 0.2913, 0.6885, 0.9007], ["P", "2i", 0.2998, 0.7683, 0.2869], ["O", "2i", 0.0727, 0.8867, 0.2997], ["O", "2i", 0.105, 0.8439, 0.9105], ["O", "2i", 0.212, 0.5201, 0.7553], ["O", "2i", 0.2729, 0.6263, 0.0911], ["O", "2i", 0.296, 0.6511, 0.4271], ["O", "2i", 0.4394, 0.2278, 0.106], ["O", "2i", 0.4528, 0.1115, 0.7031]], "relaxed_in": "r²SCAN+U (U = 2.3 eV on Co)", "starting_structure": "a measured one from the Crystallography Open Database"}, "values": {"neel_temperature_K": null, "mean_field_temperature_K": null, "curie_weiss_temperature_K": -5.3, "model_keeps_the_order": false, "magnon_bandwidth_meV": null, "mean_spins_with_what_they_induce_μB": {"Co": 3.0}, "chief_couplings": [{"pair": "Co–Co", "distance_Å": 3.28, "neighbours": 1, "spins": "parallel", "J_meV": 1.22}, {"pair": "Co–Co", "distance_Å": 4.18, "neighbours": 1, "spins": "opposed", "J_meV": -0.12}, {"pair": "Co–Co", "distance_Å": 5.34, "neighbours": 2, "spins": "opposed", "J_meV": -1.2}, {"pair": "Co–Co", "distance_Å": 6.05, "neighbours": 1, "spins": "opposed", "J_meV": -0.03}, {"pair": "Co–Co", "distance_Å": 6.13, "neighbours": 1, "spins": "opposed", "J_meV": 0.01}, {"pair": "Co–Co", "distance_Å": 6.15, "neighbours": 1, "spins": "parallel", "J_meV": -0.03}, {"pair": "Co–Co", "distance_Å": 6.86, "neighbours": 1, "spins": "parallel", "J_meV": -0.02}]}, "ground_state": {"method": "r²SCAN+U", "program": "dft", "energy_above_hull_meV_per_atom": 0, "magnetic_order": "antiferromagnetic"}, "notes_on_the_results": {"notes": ["They are fitted to E = −Σ J e·e over pairs of unit vectors, so a positive J favours parallel spins. There are 7 couplings, out to 6.9 Å, which take in those of longer bonds. The fit misses the energies by 0.00 meV per spin, where those energies span 3.7 meV per spin.", "All of one atom's couplings add up to: Co +3.72 meV. In such a sum each counts as positive where it favours this order. In the model, parallel spins lie 2.6 meV per spin above this order, with the structure held.", "Cooled in UppASD, the model ends in another collinear order, 0.02 meV per spin below this order. That gain is 1.2% of the cooled state's energy. In that state the Co–Co pairs at 6.13 Å that are opposed in this order have a mean cosine of +1.00, and the Co–Co pairs at 6.86 Å that are parallel in this order have a mean cosine of −1.00.", "In a classical Monte Carlo (UppASD) the cooled state orders at 2.6 K, against 15 K in mean field. Since that state isn't the collinear order that was calculated, neither of its temperatures is given as a value. Its couplings of over a twentieth of the strongest join the spins only into chains. The Monte Carlo's figure then rests on what little holds the order together, and on the shape of the sample that was simulated, so it isn't given as a value. Whether and where the real crystal orders would also depend on quantum fluctuations and on the anisotropy, which is left out."]}, "run_times": {"this_property": ["r²SCAN+U single point, 18 runs (spin-polarised): from 15 s (22 atoms, 36 k-points) to 85 s (44 atoms, 24 k-points) on 16 vCPUs, summing to 12 min.", "UppASD, classical Heisenberg Monte Carlo temperature scan with the model's ground state (4 spins and 16 couplings per cell, supercells of some thousands of spins): 36 s on 16 vCPUs (AMD EPYC).", "Together these used 3.4 vCPU-hours."]}}